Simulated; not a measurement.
{"formula": "AcAl2AmO6", "space_group": "P4_2/ncm", "property": "orbital make-up of the electronic states", "method": {"name": "r²SCAN, with Löwdin's projections of the states", "program": "our DFT code", "known_error": "In our tests on 61 crystals, our DFT code and VASP agreed within 0.05 eV on a centre and 1 point on a share nine times in ten, but another choice of orbitals often changes a share by 10 to 60% of itself, and typically moves a centre by 0.1 eV, or by 0.3 for an early metal's d and 0.7 for a metal's p."}, "notes": ["Our DFT code projects the states on free atoms' orbitals, made orthogonal by Löwdin's method, and our own script averages over energy, so counts and shares are approximate.", "A shell's centre is the mean energy of the middle 80% of its filled states, over all its element's atoms, and its marks are the means around their 10% and 90% points. Its count includes its share of the bonds, so a formally empty shell has one too.", "What a shell has below the lowest energy that is counted, as in the 2s bands of N, O and F, is left out, so its count can be short.", "Energies are from the valence-band top, and states are counted down to −12 eV. A shell may have gaps between its marks, so its centre is a mean and needn't be a level. Weight in a distant band can pull a mark far out, and the centre too.", "In reality the 5f states of Am are much changed by spin–orbit coupling and by correlation, which are left out, so their figures are only a rough guide.", "The shares of the highest filled and the lowest empty state are means over any states that are degenerate with them. Those within 0.3 eV can differ, since a flatter band nearby can outweigh that state.", "The rest of the states lies in shells that aren't named, such as most elements' outer s, or in no orbital, as between the atoms. Most metals' empty p shells aren't projected on, so their neighbours' counts and shares take in part of that weight.", "The d shells of Ac and Am are wide enough to take in part of the neighbours' states, so their weight in the filled states can be too high.", "The f shell of Ac is empty in the free atom, so its count is mixed in from other states, and its weight in the filled states depends much on the projection.", "The remaining notes are on the crystal's structure and ground state.", "Nearly all the compounds of Am from which the hull is built are copies of like elements' compounds, so a missing competing phase is likelier than usual.", "A partly filled 5f shell has several states in r²SCAN, and a calculation can end in one that is up to 0.1 eV per atom above the lowest, with another gap and another ranking of the magnetic orders. An order of the 5f electrons can distort a crystal far more here than it really does: in our tests it strained a cubic one by 3.5%. In our tests against measurement, r²SCAN bound trivalent americium too weakly, by about 0.8 eV for each Am atom, and tetravalent by 0.4. So it can make americium divalent where it really isn't.", "The ground state's moments on americium are the spins alone, without the orbital moments that spin–orbit coupling brings. In trivalent americium, the usual kind, the orbital moment cancels the spin, so americium may really have no moment.", "r²SCAN puts the filled 5f levels of americium too high and the empty ones too low, so the real gap may be much wider than r²SCAN's, as it was by 1.5 to 2 eV in our tests of three dioxides.", "r²SCAN can choose the wrong magnetic order, or give one to a crystal that really has none."], "values": {"filled_shells": {"Al 3p": {"electrons_per_atom": 0.6, "centre_eV": -5.56, "lower_mark_eV": -7.2, "upper_mark_eV": -3.5}, "Ac 6d": {"electrons_per_atom": 1.1, "centre_eV": -4.35, "lower_mark_eV": -6.4, "upper_mark_eV": -2.6}, "Ac 5f": {"electrons_per_atom": 0.5, "centre_eV": -3.97, "lower_mark_eV": -7.2, "upper_mark_eV": -2.2}, "Am 6d": {"electrons_per_atom": 1.0, "centre_eV": -4.33, "lower_mark_eV": -6.6, "upper_mark_eV": -2.6}, "Am 5f": {"electrons_per_atom": 6.3, "centre_eV": -1.09, "lower_mark_eV": -2.4, "upper_mark_eV": -0.5}, "O 2p": {"electrons_per_atom": 4.9, "centre_eV": -3.85, "lower_mark_eV": -6.4, "upper_mark_eV": -2.1}}, "shares_within_0.3_eV_of_the_valence_band_top_percent": {"Am 5f": 76, "O 2p": 20, "Am 6d": 2, "the rest": 2}, "shares_within_0.3_eV_of_the_conduction_band_bottom_percent": {"Am 5f": 87, "O 2p": 10, "Am 6d": 1, "the rest": 2}, "shares_of_the_highest_filled_state_percent": {"Am 5f": 69, "O 2p": 29, "Am 6d": 1, "the rest": 1}, "shares_of_the_lowest_empty_state_percent": {"Am 5f": 94, "O 2p": 3, "Am 6d": 1, "the rest": 2}, "other_spins_edge_below_the_valence_band_top_eV": 1.72, "other_spins_edge_above_the_conduction_band_bottom_eV": 2.79, "top_and_bottom_have_opposite_spins": false}, "structure": {"origin_choice": 2, "cell": {"a": 5.369, "c": 15.341}, "sites": [["Al", "4a", 0.75, 0.25, 0], ["Al", "4b", 0.75, 0.25, 0.75], ["Ac", "4e", 0.25, 0.25, 0.1252], ["Am", "4e", 0.25, 0.25, 0.3779], ["O", "4c", 0, 0, 0.5], ["O", "4d", 0, 0, 0], ["O", "8f", 0.75, 0.25, 0.1253], ["O", "8i", 0.0368, 0.0368, 0.2559]], "relaxed_in": "r²SCAN", "starting_structure": "a guess, made by putting other elements into another crystal's structure, with its cell estimated from like compounds, by learned potentials and a fit to DFT's volumes"}, "ground_state": {"method": "r²SCAN", "program": "our DFT code", "energy_above_hull_meV_per_atom": 25, "magnetic_order": "ferromagnetic"}, "notes_on_the_results": {"notes": ["The remaining notes are on the crystal's structure and ground state.", "The crystal's relaxation began in space group Cm with 10 atoms in the primitive cell, and ended within 0.03 Å of the higher symmetry of space group P4_2/ncm."]}, "run_times": {"this_property": ["Our DFT code, r²SCAN single point with density of states (40 atoms, 147 k-points, 484-point k-mesh for the density of states, spin-polarised): 16 min on 16 vCPUs (Intel Xeon)."]}}